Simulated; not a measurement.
{"formula": "BaSF6", "space_group": "C2", "property": "relaxed structure and formation energy", "method": {"name": "r²SCAN", "program": "dft", "known_error": "On oxides and halides in our tests, it missed measured formation enthalpies by 0.07 eV per atom and volumes by 1% on average. Its competing phases and elements may have used any of our builds. Put on one zero, their energies agreed within 0.13 meV per atom in nine of ten, but about one magnetic run in fifty ended in another state."}, "notes": ["A learned potential took the relaxation's first steps, and DFT finished it. No distortion of lower symmetry was looked for, except any that an order of spins or orbitals brings, so the crystal may be unstable against one.", "The hull is built from a list of measured and predicted phases of these elements, in the same method. Most of those were relaxed by a learned potential and then loosely by DFT, which in a few left the potential's cell as it was.", "A label such as F1 counts that element's sites, in the structure's order.", "The formation energy is relative to bcc Ba, orthorhombic S₈ and F₂ molecules.", "Our list of phases has no other structure of this formula, so none was compared.", "The gap of a halide in r²SCAN is typically 25 to 35% too narrow, by our tests."], "caution": "Some of these results are doubtful; see the notes after them.", "values": {"formation_energy_eV_per_atom": -2.567, "energy_above_hull_meV_per_atom": 119, "cohesive_energy_eV_per_atom": 3.85, "band_gap_eV": 4.78, "gap_is_direct": false, "least_direct_gap_eV": 4.93, "density_g_per_cm3": 3.9, "volume_Å3_per_atom": 15.09, "magnetic_order": "none", "dimensions_of_bonding": 3, "is_polar": true, "nearest_neighbours_Å": {"S–F": 1.59, "Ba–F": 2.56}, "neighbours": {"Ba": "10 F (4 at 2.56 to 2.57 and 6 at 3.01 to 3.05 Å) [2 more F at 3.33 Å]", "S": "6 F (2 at 1.59, 2 at 1.75 and 2 at 2.36 Å)", "F1": "1 S at 1.59 Å and 1 Ba at 3.02 Å", "F2": "1 S at 2.36 Å and 2 Ba at 2.56 and 2.57 Å", "F3": "1 S at 1.75 Å and 2 Ba at 3.01 and 3.05 Å"}, "lowest_mixture_of_other_formulas": [{"formula": "SF6", "space_group": "P-3m1", "share_of_atoms": 0.583, "formation_energy_eV_per_atom": -1.915, "structure_is_from": "the Materials Project"}, {"formula": "BaF2", "space_group": "Fm-3m", "share_of_atoms": 0.375, "formation_energy_eV_per_atom": -4.183, "structure_is_from": "the Materials Project"}, {"formula": "S", "share_of_atoms": 0.042}], "energy_above_that_mixture_meV_per_atom": 119}, "structure": {"cell": {"a": 6.283, "b": 7.353, "c": 5.308, "beta": 100.02}, "sites": [["Ba", "2a", 0, 0, 0], ["S", "2b", 0, 0.5464, 0.5], ["F", "4c", 0.0593, 0.395, 0.7152], ["F", "4c", 0.1763, 0.7127, 0.8575], ["F", "4c", 0.2327, 0.0294, 0.5523]], "relaxed_in": "r²SCAN", "before_relaxation": {"source": "a calculated one from the Alexandria database", "space_group": "C2", "cell": {"a": 6.972, "b": 6.646, "c": 6.266, "beta": 111.62}, "sites": [["Ba", "2a", 0, 0, 0], ["S", "2b", 0, 0.5231, 0.5], ["F", "4c", 0.0603, 0.3503, 0.6995], ["F", "4c", 0.1549, 0.7112, 0.8435], ["F", "4c", 0.2456, 0.0038, 0.4902]]}}, "notes_on_the_results": {"notes": ["In a separate calculation of its elastic constants at 0 K, a strain lowered the structure's energy, so it came out mechanically unstable. These values are for it undistorted.", "The crystal's relaxation moved far from the starting structure.", "Through its 10 F, Ba shares faces with 2 S, edges with 2 Ba, and corners with 4 Ba and 4 S. Through its 6 F, S shares faces with 2 Ba, and corners with 4 Ba.", "No moments survive from a start with parallel spins.", "The band gap is indirect, from a point near k = (0.63, 0, 0.16) to the zone-boundary point k = (0, 0, 0.5). The least direct gap lies at a point near k = (0.47, 0, 0.28). Here k is in the reciprocal axes of the conventional cell."]}, "run_times": {"relaxation_and_ground_state": ["The learned potential PET-MAD, first guess at the structure, which DFT may not use (8 atoms): 11 s on 4 vCPUs (AMD EPYC).", "r²SCAN single point, 2 runs (8 atoms): 12 s (75 k-points, spin-polarised) and 19 s (360 k-points) on 4 vCPUs (AMD EPYC).", "r²SCAN relaxation, 2 runs (8 atoms): 9 s (81 k-points, 2 steps) and 23 s (75 k-points, 15 steps) on 4 vCPUs (AMD EPYC).", "r²SCAN single point with band energies, 4 runs (8 atoms, 81 k-points): from 10 s (bands at 15 k-points) to 22 s (bands at 148 k-points) on 4 vCPUs (AMD EPYC), summing to 54 s.", "Together these used 8.5 vCPU-minutes."]}}